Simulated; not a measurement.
{"formula": "CuAl2S4", "space_group": "P-42m", "property": "magnetic ground state among collinear orders", "method": {"name": "r²SCAN", "program": "dft", "known_error": "On metals with no moment on V to Ni or in an f shell in our tests, it told rightly whether a magnet has a net moment or is an antiferromagnet in 4 of 7, gave moments to 7 of 18 that have no magnetic order, and made weak magnets' moments several times too large. Its competing phases and elements may have used any of our builds. Put on one zero, their energies agreed within 0.13 meV per atom in nine of ten, but about one magnetic run in fifty ended in another state."}, "notes": ["The moments are spins alone, and a site's is that within a sphere whose radius is about 0.4 of its atom's shortest bond.", "r²SCAN can give a metal moments that are too large, or that the real one lacks, and can choose the wrong order."], "caution": "Some of these results are doubtful; see the notes after them.", "structure": {"cell": {"a": 5.075, "c": 5.485}, "sites": [["Cu", "1a", 0, 0, 0], ["Al", "2f", 0.5, 0, 0.5], ["S", "4n", 0.2572, 0.2572, 0.2493]], "relaxed_in": "r²SCAN", "starting_structure": "a calculated one from the Alexandria database"}, "values": {"magnetic_order": "ferromagnetic", "kind_of_order_is_decided_in_this_method": true, "net_moment_μB_per_formula_unit": 1.0, "magnetisation_T": 0.082, "site_moments_μB": {"Cu": 0.34, "S": 0.11}, "spin_polarisation_at_fermi_level_percent": -85, "whole_band_gap_of_the_insulating_spin_eV": 3.29, "list_of_orders": [{"order": "parallel spins", "energy_meV_per_magnetic_atom": 0}, {"order": "spins opposed in none of the Cu–Cu pairs at 5.08 Å and all at 5.49 Å", "energy_meV_per_magnetic_atom": 5.1}, {"order": "spins opposed in all of the Cu–Cu pairs at 5.08 Å and none at 5.49 Å", "energy_meV_per_magnetic_atom": 6.5}, {"order": "spins opposed in all of the Cu–Cu pairs at 5.08 Å and all at 5.49 Å", "energy_meV_per_magnetic_atom": 6.8}]}, "ground_state": {"method": "r²SCAN", "program": "dft", "energy_above_hull_meV_per_atom": 77}, "notes_on_the_results": {"notes": ["By their coarse meshes of k-points, the list's energies can be several meV off.", "The polarisation is averaged over about 0.1 eV, and is negative since it favours the minority spin.", "Another structure of this formula, one from OQMD in space group Fd-3m, lies 30 meV per atom below the crystal.", "This is the lowest state found from ten collinear starts. The list's distances and energies, per Cu, are from rougher runs with fewer k-points, on the structure relaxed from parallel spins. With the full k-points, and relaxed only where that promised a gain, the best other state lies 5.1 meV per Cu higher. The list leaves out further states, from +9.4 up.", "It is a half-metal, with its gap in the majority spin. The polarisation's average reaches an edge of that gap, so the polarisation isn't a half-metal's 100% in the other spin, and the crystal may only be near one."]}}